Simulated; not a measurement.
{"formula": "SrRh4Ga6", "space_group": "P-6m2", "property": "Bader charges", "method": {"name": "r²SCAN, with Bader's analysis of the density", "program": "our DFT code", "known_error": "In our tests on over 100 crystals, our DFT code's and VASP's mean charges of an element differed by 0.01 e in the median, and by about 0.3 e at most, in perchlorates, where our DFT code's match a calculation with all the electrons."}, "notes": ["Sites are numbered by element in the order of the structure's list, and are given only where an element's atoms differ by 0.05 e or more.", "A Bader charge is not an oxidation state: in a salt it's usually smaller, and in an alloy it also counts how the atoms share the space.", "Our own script averages the atoms' charges, and gives any maximum of the density on a bond between two like atoms of a non-metal or metalloid to those atoms.", "Electrons between the atoms, as in an electride, count as an atom's unless the density has a maximum there."], "values": {"mean_charges_e": {"Sr": 1.37, "Rh": -0.91, "Ga": 0.38}, "charges_of_unlike_sites_e": {"Rh1": -1.11, "Rh2": -0.85, "Ga1": 0.48, "Ga2": 0.29}, "mean_basin_volumes_Å3": {"Sr": 17.4, "Rh": 19.7, "Ga": 14.5}}, "structure": {"cell": {"a": 7.358, "c": 3.904}, "sites": [["Sr", "1a", 0, 0, 0], ["Rh", "1c", "1/3", "2/3", 0], ["Rh", "3k", 0.7943, 0.2057, 0.5], ["Ga", "3j", 0.5336, 0.4664, 0], ["Ga", "3k", 0.197, 0.803, 0.5]], "relaxed_in": "r²SCAN", "starting_structure": "a calculated one from the Alexandria database"}, "ground_state": {"method": "r²SCAN", "program": "our DFT code", "energy_above_hull_meV_per_atom": 108, "magnetic_order": "none"}, "run_times": {"this_property": ["Our DFT code, r²SCAN single point with Bader charges (11 atoms, 637 k-points): 29 s on 4 vCPUs (AMD EPYC)."]}}